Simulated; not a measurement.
{"material": "Mo(110) on KBr(001) (rock salt structure)", "family": "metal films on oxides and halides", "design": {"metal": "Mo(110)", "substrate": "KBr(001)"}, "interface": "Mo(110) on KBr(001) (rock salt structure)", "metal_structure": "bcc", "model": "A clean film on a clean face, at 0 K. It is strained to a common cell with at least six of its atoms to a layer, and never to a smaller one or a multiple of that, even where the two lattices match, so it usually meets the face at many different sites. The work of adhesion is the work to part them, or twice the metal's surface energy if that is less. The contact angle follows from it by the Young–Dupré equation.", "method": "r²SCAN+rVV10 with PAW at 450 eV, in the DFT code. The learned potential PET-MAD searched for the face's reconstruction and the film's placing, and DFT relaxed the lowest that it found, with the ceramic's lower half held and the film's outer layers rigid. There is no dipole correction. Each material's crystal and surface energy, and an insulator's band edges, were calculated once beforehand, and aren't among this design's timed runs.", "check_against_measurements": {"summary": "The work of adhesion was compared with published wetting, mostly read at second hand (Harding 1970, Ogino 1973, Li 1992, Gladkikh 2015, and others). Nearly all is of liquid drops, whose works were divided by 0.78, the median ratio of the liquids' measured tensions to the calculated surface energies. On 46 pairs, changes were 0.73 J/m² off, against 0.84 for predicting none, but changes of substrate alone were no better than predicting none, and Fe, Co and Ni on silica came out about 1 J/m² too low. So the least change is supported only for a change of metal. A single contact angle, fitted to all pairs, does better, at 0.60. Pairs that reacted in the laboratory were left out, though some are allowed here, such as Ti on MgO. The angle was not scored, and the height and the barrier are unchecked. Three pairs that were found later, on Y₂O₃ and BaTiO₃, were missed by 0.4 to 0.6 J/m², and leave those figures nearly as they are. Only 16 of the listed crystals were compared, so the rest are unchecked, as are films of Sb, Bi and compounds.", "properties": {"work of adhesion": {"bar": "missed, with an error in a change of 0.73 J/m² where at most 0.45 was allowed, and 73% of signs right where 80% were needed", "least_change_taken_as_resolved": "0.8 J/m²"}}, "failed": {"a work of adhesion's change between two substrates": "an error in a change of 0.68 J/m², against a bar of 0.45 and 0.60 for predicting no change"}}, "work_of_adhesion_J_per_m2": 0.47, "work_to_part_J_per_m2": 0.47, "work_to_part_before_sides_relax_J_per_m2": 0.59, "work_to_part_by_PET_MAD_J_per_m2": 0.15, "given_back_as_sides_relax_J_per_m2": {"film": 0.04, "ceramic": 0.08}, "contact_angle_degrees": 149, "metal_surface_energy_J_per_m2": 3.37, "ceramic_surface_energy_mean_of_both_faces_J_per_m2": 0.19, "first_layer_above_highest_ceramic_atom_angstrom": 2.44, "first_layer_to_nearest_ceramic_atom": {"Mo–Br": {"least_angstrom": 2.91, "mean_angstrom": 3.46, "film_atoms": 18, "film_atoms_near_the_least": 8, "near_means_within_angstrom": 0.35}, "Mo–K": {"least_angstrom": 3.34, "mean_angstrom": 3.76, "film_atoms": 18, "film_atoms_near_the_least": 6, "near_means_within_angstrom": 0.35}}, "in_the_top_angstrom_of_a_cell_of_the_bare_face": "1 Br and 1 K", "area_angstrom2": 128.2, "film_principal_strains": [0.0166, 0.0025], "angle_as_laid_between_film_shortest_in_plane_bond_and_face_shortest_repeat_degrees": 21.8, "k_mesh": [3, 2, 1], "electron_barrier_with_HSE06_edges_eV": 1.39, "ceramic_HSE06_gap_on_its_mesh_eV": 5.69, "barrier_range_over_the_middle_atoms_eV": 0.47, "barrier_definition": "The bulk's HSE06 conduction edge, lined up on the electrostatic potential at the slab's middle atoms, less the slab's r²SCAN+rVV10 Fermi level. The range is the span of those atoms' line-ups. That span is between single sites of a thin, relaxed slab, and isn't the mean's error. In 173 test designs the innermost atoms alone moved the mean by at most about 0.25 eV.", "bulk_HSE06_and_r2SCAN_edges_seconds_on_16_CPUs": 6, "crystals": ["KBr is indexed in Fm-3m, with a = 6.537 Å, as DFT relaxed it. It started from the Crystallography Open Database's entry 9008650, which PET-MAD relaxed first."], "structure_relaxed_by_PET_MAD": {"cell_angstrom": [[4.622, 9.244, 0.0], [-9.244, 9.244, 0.0], [0.0, 0.0, 27.379]], "elements": ["Br", "Br", "Br", "Br", "Br", "Br", "K", "K", "K", "K", "K", "K", "Br", "Br", "Br", "Br", "Br", "Br", "K", "K", "K", "K", "K", "K", "Br", "Br", "Br", "Br", "Br", "Br", "K", "K", "K", "K", "K", "K", "Mo", "Mo", "Mo", "Mo", "Mo", "Mo", "Mo", "Mo", "Mo", "Mo", "Mo", "Mo", "Mo", "Mo", "Mo", "Mo", "Mo", "Mo", "Mo", "Mo", "Mo", "Mo", "Mo", "Mo", "Mo", "Mo", "Mo", "Mo", "Mo", "Mo", "Mo", "Mo", "Mo", "Mo", "Mo", "Mo", "Mo", "Mo", "Mo", "Mo", "Mo", "Mo", "Mo", "Mo", "Mo", "Mo", "Mo", "Mo", "Mo", "Mo", "Mo", "Mo", "Mo", "Mo", "Mo", "Mo", "Mo", "Mo", "Mo", "Mo", "Mo", "Mo", "Mo", "Mo", "Mo", "Mo", "Mo", "Mo", "Mo", "Mo", "Mo", "Mo"], "positions_angstrom": [[-2.311, 6.929, 5.5], [-2.311, 11.551, 5.5], [-2.311, 16.173, 5.5], [-6.933, 11.551, 5.5], [2.312, 6.929, 5.5], [2.312, 11.551, 5.5], [0.002, 13.861, 5.517], [-4.62, 9.239, 5.517], [-4.62, 13.861, 5.517], [-4.62, 18.483, 5.517], [0.002, 4.617, 5.517], [0.002, 9.239, 5.517], [-4.622, 4.622, 8.8], [-4.622, 9.244, 8.8], [-4.622, 13.866, 8.8], [0.0, 0.0, 8.8], [0.0, 4.622, 8.8], [0.0, 9.244, 8.8], [-2.311, 6.933, 8.8], [-2.311, 11.555, 8.8], [-6.933, 6.933, 8.8], [-6.933, 11.555, 8.8], [2.311, 6.933, 8.8], [-2.311, 2.311, 8.8], [-2.156, 6.838, 12.042], [-2.213, 11.8, 12.73], [-2.583, 15.97, 12.983], [-7.006, 11.441, 12.03], [2.336, 7.079, 12.063], [2.495, 11.57, 12.703], [-4.456, 4.668, 12.119], [-4.539, 9.221, 12.13], [-4.868, 13.802, 12.07], [-9.223, 9.212, 12.092], [0.162, 4.641, 12.027], [0.01, 9.279, 12.086], [-0.792, 11.544, 15.222], [-1.565, 14.627, 15.299], [-4.182, 15.59, 15.257], [0.272, 16.648, 15.349], [-2.304, 17.636, 15.262], [-4.867, 18.655, 15.396], [-7.556, 19.78, 15.222], [2.018, 18.697, 15.357], [-0.571, 19.672, 15.366], [-3.129, 20.717, 15.193], [-5.627, 21.726, 15.221], [0.963, 13.59, 15.389], [1.234, 21.759, 15.25], [-1.253, 22.785, 15.37], [-3.948, 23.812, 15.368], [-6.442, 24.869, 15.184], [-6.686, 16.627, 15.18], [-4.633, 26.959, 15.381], [-0.398, 9.976, 17.418], [-1.207, 13.034, 17.412], [-3.74, 14.083, 17.415], [0.628, 15.097, 17.422], [-1.967, 16.117, 17.401], [-4.529, 17.144, 17.4], [-7.09, 18.181, 17.406], [2.415, 17.147, 17.427], [-0.176, 18.178, 17.439], [-2.727, 19.213, 17.434], [-5.301, 20.243, 17.389], [-7.86, 21.247, 17.396], [1.65, 20.255, 17.409], [-0.937, 21.264, 17.42], [-3.513, 22.279, 17.401], [-6.067, 23.311, 17.414], [-1.698, 24.358, 17.403], [-4.267, 25.371, 17.414], [-0.802, 11.503, 19.656], [-1.573, 14.584, 19.656], [-4.141, 15.612, 19.656], [0.225, 16.639, 19.656], [-2.343, 17.666, 19.656], [-4.911, 18.693, 19.656], [-7.479, 19.72, 19.656], [2.022, 18.693, 19.656], [-0.546, 19.72, 19.656], [-3.114, 20.747, 19.656], [-5.681, 21.774, 19.656], [0.995, 13.557, 19.656], [1.252, 21.774, 19.656], [-1.316, 22.802, 19.656], [-3.884, 23.829, 19.656], [-6.452, 24.856, 19.656], [-6.708, 16.639, 19.656], [-4.654, 26.91, 19.656], [-0.417, 9.962, 21.879], [-1.188, 13.044, 21.879], [-3.756, 14.071, 21.879], [0.61, 15.098, 21.879], [-1.958, 16.125, 21.879], [-4.526, 17.152, 21.879], [-7.094, 18.179, 21.879], [2.407, 17.152, 21.879], [-0.161, 18.179, 21.879], [-2.728, 19.206, 21.879], [-5.296, 20.234, 21.879], [-7.864, 21.261, 21.879], [1.637, 20.234, 21.879], [-0.931, 21.261, 21.879], [-3.499, 22.288, 21.879], [-6.067, 23.315, 21.879], [-1.701, 24.342, 21.879], [-4.269, 25.369, 21.879]]}, "structure_relaxed_by_DFT": {"cell_angstrom": [[4.622, 9.244, 0.0], [-9.244, 9.244, 0.0], [0.0, 0.0, 27.379]], "elements": ["Br", "Br", "Br", "Br", "Br", "Br", "K", "K", "K", "K", "K", "K", "Br", "Br", "Br", "Br", "Br", "Br", "K", "K", "K", "K", "K", "K", "Br", "Br", "Br", "Br", "Br", "Br", "K", "K", "K", "K", "K", "K", "Mo", "Mo", "Mo", "Mo", "Mo", "Mo", "Mo", "Mo", "Mo", "Mo", "Mo", "Mo", "Mo", "Mo", "Mo", "Mo", "Mo", "Mo", "Mo", "Mo", "Mo", "Mo", "Mo", "Mo", "Mo", "Mo", "Mo", "Mo", "Mo", "Mo", "Mo", "Mo", "Mo", "Mo", "Mo", "Mo", "Mo", "Mo", "Mo", "Mo", "Mo", "Mo", "Mo", "Mo", "Mo", "Mo", "Mo", "Mo", "Mo", "Mo", "Mo", "Mo", "Mo", "Mo", "Mo", "Mo", "Mo", "Mo", "Mo", "Mo", "Mo", "Mo", "Mo", "Mo", "Mo", "Mo", "Mo", "Mo", "Mo", "Mo", "Mo", "Mo"], "positions_angstrom": [[-2.311, 6.929, 5.5], [-2.311, 11.551, 5.5], [-2.311, 16.173, 5.5], [-6.933, 11.551, 5.5], [2.312, 6.929, 5.5], [2.312, 11.551, 5.5], [0.002, 13.861, 5.517], [-4.62, 9.239, 5.517], [-4.62, 13.861, 5.517], [-4.62, 18.483, 5.517], [0.002, 4.617, 5.517], [0.002, 9.239, 5.517], [-4.622, 4.622, 8.8], [-4.622, 9.244, 8.8], [-4.622, 13.866, 8.8], [0.0, 0.0, 8.8], [0.0, 4.622, 8.8], [0.0, 9.244, 8.8], [-2.311, 6.933, 8.8], [-2.311, 11.555, 8.8], [-6.933, 6.933, 8.8], [-6.933, 11.555, 8.8], [2.311, 6.933, 8.8], [-2.311, 2.311, 8.8], [-2.282, 6.908, 11.999], [-2.199, 11.642, 12.601], [-2.584, 15.996, 12.874], [-7.02, 11.463, 12.015], [2.368, 7.009, 12.058], [2.417, 11.562, 12.579], [-4.521, 4.651, 12.073], [-4.603, 9.24, 12.081], [-4.8, 13.751, 12.036], [-9.256, 9.234, 12.069], [0.088, 4.684, 12.028], [0.022, 9.203, 12.057], [-0.784, 11.534, 15.266], [-1.561, 14.63, 15.343], [-4.187, 15.605, 15.272], [0.278, 16.655, 15.367], [-2.308, 17.662, 15.31], [-4.909, 18.699, 15.394], [-7.519, 19.751, 15.25], [2.026, 18.688, 15.35], [-0.563, 19.706, 15.37], [-3.117, 20.74, 15.237], [-5.666, 21.77, 15.266], [0.995, 13.586, 15.387], [1.24, 21.732, 15.301], [-1.308, 22.798, 15.354], [-3.881, 23.834, 15.359], [-6.448, 24.876, 15.237], [-6.695, 16.621, 15.203], [-4.623, 26.92, 15.378], [-0.401, 9.979, 17.436], [-1.188, 13.048, 17.437], [-3.753, 14.076, 17.428], [0.625, 15.105, 17.447], [-1.962, 16.131, 17.43], [-4.53, 17.148, 17.422], [-7.088, 18.176, 17.436], [2.422, 17.161, 17.431], [-0.161, 18.184, 17.449], [-2.727, 19.218, 17.444], [-5.298, 20.248, 17.419], [-7.862, 21.259, 17.426], [1.647, 20.241, 17.43], [-0.934, 21.267, 17.44], [-3.506, 22.279, 17.421], [-6.056, 23.329, 17.428], [-1.691, 24.349, 17.425], [-4.26, 25.374, 17.433], [-0.798, 11.508, 19.645], [-1.569, 14.59, 19.645], [-4.137, 15.617, 19.645], [0.229, 16.644, 19.645], [-2.339, 17.671, 19.645], [-4.907, 18.698, 19.645], [-7.475, 19.725, 19.645], [2.026, 18.698, 19.645], [-0.542, 19.725, 19.645], [-3.109, 20.752, 19.645], [-5.677, 21.78, 19.645], [0.999, 13.562, 19.645], [1.256, 21.78, 19.645], [-1.312, 22.807, 19.645], [-3.88, 23.834, 19.645], [-6.448, 24.861, 19.645], [-6.704, 16.644, 19.645], [-4.65, 26.915, 19.645], [-0.413, 9.968, 21.868], [-1.184, 13.049, 21.868], [-3.751, 14.076, 21.868], [0.614, 15.103, 21.868], [-1.954, 16.13, 21.868], [-4.522, 17.158, 21.868], [-7.09, 18.185, 21.868], [2.411, 17.158, 21.868], [-0.156, 18.185, 21.868], [-2.724, 19.212, 21.868], [-5.292, 20.239, 21.868], [-7.86, 21.266, 21.868], [1.641, 20.239, 21.868], [-0.927, 21.266, 21.868], [-3.495, 22.293, 21.868], [-6.062, 23.32, 21.868], [-1.697, 24.347, 21.868], [-4.265, 25.374, 21.868]]}, "notes_on_the_results": {"warnings": ["The ceramic's top, from which the height is taken, is at its highest Br, and 0.77 Å above the bare face's. Of the atoms in its outer 1 Å, 3 of 6 Br have risen by 0.48 to 0.82 Å. The rest have kept their heights within 0.1 Å.", "The ceramic itself would cleave for less than the work of adhesion, at 0.37 J/m²."]}, "run_times": ["search of a film's placings with PET-MAD (108 atoms): 60 s on 16 vCPUs (AMD EPYC).", "r²SCAN+rVV10 relaxation of a slab, 5 runs (36 to 108 atoms): 19 to 280 s each on 16 vCPUs (AMD EPYC, Intel Xeon).", "r²SCAN+rVV10 levels of a slab (108 atoms): 72 s on 16 vCPUs (AMD EPYC)."]}